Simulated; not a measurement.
{"formula": "ZrCrRuAl", "space_group": "F-43m", "property": "relaxed structure and formation energy", "method": {"name": "r²SCAN", "program": "dft", "known_error": "On alloys and other crystals with few anions or none in our tests, it missed measured formation enthalpies by 0.05 eV per atom and volumes by 1.5% on average. Its competing phases and elements may have used any of our builds. Put on one zero, their energies agreed within 0.13 meV per atom in nine of ten, but about one magnetic run in fifty ended in another state."}, "notes": ["A learned potential took the relaxation's first steps, and DFT finished it. No distortion of lower symmetry was looked for, except any that an order of spins or orbitals brings, so the crystal may be unstable against one.", "The hull is built from a list of measured and predicted phases of these elements, in the same method. Most of those were relaxed by a learned potential and then loosely by DFT, which in a few left the potential's cell as it was.", "In our tests the cohesive energies of 22 transition metals missed by 0.4 eV per atom on average, and a compound carries its elements' errors in proportion.", "Our list of phases has no other structure of this formula, so none was compared.", "r²SCAN puts the magnetic metals Cr, Fe and Co too low in energy beside many of their compounds, so one that has been made can seem unstable, most of all where that element is among its competing phases. In our tests, the formation energies of CoSb, Co₂P, Zr₂Co, HfCo₂, FeGe, FeSi and Cr₃Si lay about 0.1 to 0.2 eV per atom above measured ones, but those of Pt's alloys with Cr or Fe (CrPt₃, FePt, FePt₃ and Fe₃Pt) lay about as far below.", "In an intermetallic compound, boride, carbide or silicide of a transition metal, the gap in r²SCAN can be too wide as well as too narrow.", "r²SCAN can choose the wrong magnetic order, or give one to a crystal that really has none."], "structure": {"cell": {"a": 6.313}, "sites": [["Zr", "4a", 0, 0, 0], ["Cr", "4c", 0.25, 0.25, 0.25], ["Ru", "4d", 0.75, 0.75, 0.75], ["Al", "4b", 0.5, 0.5, 0.5]], "relaxed_in": "r²SCAN", "before_relaxation": {"source": "a calculated one from the Open Quantum Materials Database", "space_group": "F-43m", "cell": {"a": 6.333}, "sites": [["Zr", "4a", 0, 0, 0], ["Cr", "4c", 0.25, 0.25, 0.25], ["Ru", "4d", 0.75, 0.75, 0.75], ["Al", "4b", 0.5, 0.5, 0.5]]}}, "values": {"formation_energy_eV_per_atom": -0.547, "energy_above_hull_meV_per_atom": 13, "cohesive_energy_eV_per_atom": 5.31, "band_gap_eV": 0.31, "gap_is_direct": false, "least_direct_gap_eV": 0.33, "density_g_per_cm3": 7.16, "volume_Å3_per_atom": 15.72, "magnetic_order": "ferromagnetic", "kind_of_order_is_decided_in_this_method": true, "net_moment_μB_per_formula_unit": 3.0, "dimensions_of_bonding": 3, "is_polar": false, "nearest_neighbours_Å": {"Cr–Al": 2.73, "Zr–Cr": 2.73, "Zr–Ru": 2.73}, "neighbours": {"Zr": "4 Cr at 2.73 Å, 4 Ru at 2.73 Å and 6 Al at 3.16 Å", "Cr": "4 Al at 2.73 Å, 4 Zr at 2.73 Å and 6 Ru at 3.16 Å", "Ru": "4 Zr at 2.73 Å, 4 Al at 2.73 Å and 6 Cr at 3.16 Å", "Al": "4 Cr at 2.73 Å, 4 Ru at 2.73 Å and 6 Zr at 3.16 Å"}, "lowest_mixture_of_other_formulas": [{"formula": "Zr6Ru5Al7", "space_group": "P6_3/mcm", "share_of_atoms": 0.545, "formation_energy_eV_per_atom": -0.745, "structure_is_by_analogy": true}, {"formula": "Cr", "share_of_atoms": 0.25}, {"formula": "Zr3Ru4Al", "space_group": "R-3m", "share_of_atoms": 0.182, "formation_energy_eV_per_atom": -0.751, "structure_is_by_analogy": true}, {"formula": "RuAl2", "space_group": "Fddd", "share_of_atoms": 0.023, "formation_energy_eV_per_atom": -0.769, "structure_is_from": "the Materials Project"}], "energy_above_that_mixture_meV_per_atom": 13}, "notes_on_the_results": {"notes": ["The formation energy is relative to ω-Zr (lower in r²SCAN than its usual form), antiferromagnetic bcc Cr, hcp Ru and fcc Al.", "The band gap is indirect, from Γ to a point near k = (0.56, 0, 0). Both edges of the gap belong to the majority spin. The least direct gap within one spin lies at Γ. Here k is in the reciprocal axes of the conventional cell."]}, "run_times": {"relaxation_and_ground_state": ["The learned potential PET-OMat, first guess at the structure, which DFT may not use (4 atoms): 10 s on 4 vCPUs (AMD EPYC).", "r²SCAN single point, 10 runs (spin-polarised): from 5 s (4 atoms, 5×5×5 k-mesh) to 19 s (16 atoms, 64 k-points, light settings) on 4 vCPUs (Intel Xeon), summing to 1.8 min.", "r²SCAN single point (16 atoms, 169 k-points, spin-polarised): 11 s on 16 vCPUs (Intel Xeon).", "r²SCAN relaxation (4 atoms, 7×7×7 k-mesh, spin-polarised, 5 steps): 9 s on 4 vCPUs (Intel Xeon).", "r²SCAN relaxation, 2 runs (spin-polarised, 5 steps): 14 s (8 atoms, 196 k-points) and 20 s (16 atoms, 100 k-points) on 16 vCPUs (Intel Xeon).", "r²SCAN single point with band energies, 4 runs (4 atoms, 9×9×9 k-mesh, spin-polarised): from 7 s (bands at 2 k-points) to 12 s (bands at 74 k-points) on 4 vCPUs (Intel Xeon), summing to 35 s.", "Together these used 23 vCPU-minutes."]}}